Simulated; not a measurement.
{"material": "amorphous SiO₂/largely crystalline HfO₂ with an oxide layer of 75% Ag and 25% B", "family": "dipole layers between amorphous silica and largely crystalline hafnia", "design": {"dopant": "B", "codopant": "Ag", "share": 75}, "added_cations_1e14_per_cm2": {"Ag": 5.44, "B": 1.81}, "method": "Learned potentials made this structure. NEP89 quenched the two films, and PET-MAD relaxed them, and then, with every mass set to 25 u, melted the middle of the stack at 5000 K, held it at 3200 K for 4.5 ps, cooled it to 1400 K in 9 ps and then to 100 K, and relaxed it. r²SCAN at 500 eV (PAW, Γ point, dipole correction) then relaxed it for up to 12 steps, towards 0.12 eV/Å. Atoms tagged 0 stayed where the potentials put them, and those tagged 2 moved as one body. The undoped stacks' and crystalline oxides' values were calculated beforehand in the DFT code, with the same PAW files. A threshold shift is the vacuum step of a blank, which is the same stack with a layer of HfO₂, less this stack's.", "check_against_measurements": "This method missed its check: for six elements, differences between mean shifts were 0.32 V off, where 0.25 was allowed and predicting no change gives 0.44. That supports a large change's direction, and not its size. The other quantities are unchecked. No measured shift was compared for Ag. No measured shift was compared for B.", "limits": "There is no silicon channel, gate metal or fixed charge, and the layer was put at the interface by hand. The potentials have no explicit long-range electrostatics. PET-MAD's energies favour large dipoles more than r²SCAN's do, so it probably exaggerates differences between layers. The slab's free faces can set its gap. The melt's height is fixed by an assumed volume for each oxide, which the added thickness mostly repeats.", "note": "This is one small glass. Its step scatters from glass to glass by 0.6 to 1.2 V, depending on the layer, so only the mean of many is a prediction. A state's shares are as the DFT code divides it among the atoms, and another division would give other shares.", "zero_of_the_shifts": "The blank only adds HfO₂ to HfO₂, which should shift nothing, yet its vacuum step lies 0.26 ± 0.05 V from that of the stack with no layer, for an unknown cause. So the zero of these shifts is unsure by about that much, and those from the blank were mostly more negative than the measured ones.", "threshold_shift_of_all_cells_V": {"mean": -0.777, "standard_error": 0.094, "cells": 124, "mean_from_the_stack_with_no_layer": -0.51}, "r2SCAN": {"vacuum_step_hafnia_less_silica_eV": -1.095, "slab_gap_eV": 2.372, "highest_filled_state_shares": {"O": 0.34, "Si": 0.01, "Hf": 0.01, "B": 0.01, "Ag": 0.64}, "lowest_empty_state_shares": {"O": 0.4, "Si": 0.01, "Hf": 0.1, "B": 0.02, "Ag": 0.47}, "threshold_shift_V": -0.545, "largest_force_left_eV_per_angstrom": 0.232, "dopants": {"Ag": {"effective_coordination_number": 3.07, "oxygen_bond_angstrom": 2.288, "share_of_its_oxygens_on_Si": 0.19, "share_of_its_oxygens_on_Hf": 0.81}, "B": {"effective_coordination_number": 2.98, "oxygen_bond_angstrom": 1.367, "share_of_its_oxygens_on_Si": 0.5, "share_of_its_oxygens_on_Hf": 0.33}}, "Si_O_Si_bridges": 45, "oxygens_on_one_Si": 7, "O_O_bonds": 0}, "HSE06_on_that_structure": {"vacuum_step_hafnia_less_silica_eV": -1.146, "slab_gap_eV": 3.526}, "structure_from_the_learned_potentials": {"cell_angstrom": [10.5, 10.5, 29.0], "elements": "O O Si O Si O Si O O O O Si O Si O O Si O O O O O O Si O O O O Si O O O Si Si Si O O Si O O Si O Si O O Si Si O O Si O Si Si O Si Si O O O O O O O O O O O Si O O Si Si O O Hf Hf O O O Hf Hf O O O O Hf Hf O Hf O Hf Hf O O O O O O O Hf Hf O O O O O O O O O Hf Hf O O O Hf Hf O O Hf O Hf O O O O Hf O Hf Hf O Hf Hf O O O O O Hf O Hf O O O O B O Ag O Ag Ag Ag O O B Ag O Ag", "tags": "00001100111011010101000000110000100001011011001110101111010001100100101011122122111212212221211121221111211112211212122221222111222112221212122111111111111111", "positions_angstrom": [[2.664, 7.051, 7.707], [5.564, 3.476, 8.178], [6.219, 0.589, 7.208], [2.446, 10.055, 9.118], [4.51, 4.225, 12.092], [6.244, 0.389, 10.731], [6.163, 3.412, 6.678], [1.375, 8.033, 5.674], [7.953, 9.708, 12.482], [6.843, 6.679, 10.282], [10.001, 8.397, 12.03], [8.824, 4.387, 7.496], [5.311, 5.677, 12.081], [9.052, 3.579, 13.969], [7.292, 1.156, 8.32], [0.679, 6.001, 11.954], [5.41, 6.345, 6.184], [4.182, 7.037, 10.084], [6.736, 7.254, 5.875], [0.323, 10.114, 10.427], [0.376, 8.959, 7.926], [8.032, 5.595, 8.176], [9.531, 3.603, 8.736], [0.558, 3.048, 8.758], [3.46, 4.846, 8.757], [6.916, 9.828, 6.474], [2.738, 1.143, 17.825], [8.388, 2.055, 10.539], [0.179, 8.973, 6.327], [4.008, 6.889, 5.49], [3.392, 2.081, 8.778], [5.607, 4.732, 5.861], [1.779, 5.549, 13.061], [7.649, 8.38, 6.666], [3.836, 6.4, 8.634], [9.908, 4.815, 6.355], [5.872, 1.86, 6.211], [9.472, 9.878, 11.422], [5.21, 6.528, 7.783], [1.304, 7.79, 10.111], [9.784, 2.311, 11.343], [7.77, 8.082, 8.276], [5.48, 6.952, 11.081], [9.42, 6.759, 10.058], [9.162, 8.438, 6.028], [3.307, 0.58, 8.156], [8.035, 6.808, 9.226], [9.902, 0.878, 12.218], [9.596, 3.509, 12.422], [0.934, 4.253, 6.25], [2.976, 4.725, 12.395], [4.21, 3.451, 9.042], [7.583, 0.806, 9.874], [5.588, 0.086, 13.231], [1.095, 9.233, 9.355], [6.376, 9.866, 12.01], [0.987, 2.714, 5.628], [4.58, 3.526, 10.624], [1.383, 4.032, 7.779], [1.86, 5.415, 5.617], [4.829, 0.07, 7.904], [0.588, 2.707, 10.383], [8.481, 9.982, 10.096], [2.594, 0.757, 6.701], [7.766, 3.491, 6.696], [5.024, 3.131, 13.156], [0.278, 0.039, 5.821], [2.464, 6.873, 6.087], [5.638, 8.404, 11.82], [0.528, 1.597, 8.01], [0.111, 7.219, 11.057], [1.073, 1.298, 6.48], [1.872, 8.783, 18.665], [7.309, 7.201, 16.235], [8.956, 5.182, 19.343], [2.401, 8.761, 23.089], [0.931, 8.764, 21.695], [3.732, 3.551, 17.745], [8.902, 8.772, 21.488], [2.403, 1.759, 23.088], [6.201, 7.284, 17.941], [9.808, 10.378, 19.753], [9.572, 8.265, 17.486], [1.256, 0.012, 23.51], [10.102, 3.69, 19.885], [2.402, 5.257, 23.086], [10.319, 3.51, 21.973], [2.243, 5.969, 18.298], [7.656, 5.262, 23.073], [3.7, 7.01, 23.459], [5.065, 7.011, 21.983], [3.752, 1.99, 19.413], [3.699, 0.01, 23.464], [7.104, 0.468, 15.749], [5.293, 5.52, 17.839], [4.737, 8.714, 17.571], [8.902, 1.761, 21.491], [8.851, 5.081, 14.59], [0.934, 5.26, 21.69], [5.063, 0.011, 21.986], [3.631, 5.065, 19.33], [1.106, 4.591, 14.178], [5.535, 1.633, 18.139], [9.86, 5.572, 17.5], [3.648, 8.765, 21.503], [5.438, 3.07, 15.858], [7.623, 6.851, 19.27], [5.14, 3.548, 19.82], [7.783, 3.884, 18.344], [6.178, 8.762, 21.69], [5.066, 3.51, 21.983], [0.815, 7.271, 17.975], [2.498, 3.484, 19.901], [6.18, 1.759, 21.696], [10.235, 2.823, 14.86], [10.321, 7.012, 21.972], [3.688, 8.795, 19.362], [8.953, 7.014, 23.441], [6.51, 0.009, 23.508], [7.655, 8.763, 23.075], [8.906, 5.263, 21.488], [9.157, 6.5, 15.92], [1.255, 3.511, 23.51], [8.951, 0.014, 23.451], [3.652, 1.758, 21.502], [4.525, 0.632, 15.649], [5.88, 10.468, 17.15], [10.217, 7.024, 19.751], [7.657, 1.76, 23.079], [10.317, 0.014, 21.976], [3.7, 3.507, 23.459], [3.501, 2.195, 16.28], [6.038, 1.804, 14.337], [6.18, 5.262, 21.689], [6.51, 3.515, 23.504], [1.258, 7.009, 23.504], [4.67, 7.064, 19.782], [8.95, 3.513, 23.444], [8.788, 8.704, 19.283], [3.652, 5.257, 21.503], [5.938, 3.622, 17.734], [0.934, 1.762, 21.694], [6.512, 7.013, 23.503], [2.058, 2.581, 15.04], [7.096, 9.314, 18.387], [0.991, 3.334, 14.684], [4.486, 0.026, 19.856], [0.87, 0.569, 18.565], [7.742, 2.681, 14.063], [7.851, 9.099, 14.687], [8.676, 1.822, 19.155], [0.73, 0.06, 13.807], [0.638, 7.158, 15.696], [2.204, 6.912, 13.86], [1.555, 7.726, 14.777], [3.699, 9.593, 13.885], [1.838, 9.037, 14.844], [0.964, 3.373, 18.158]]}, "structure_after_r2SCAN": {"cell_angstrom": [10.5, 10.5, 29.0], "elements": "O O Si O Si O Si O O O O Si O Si O O Si O O O O O O Si O O O O Si O O O Si Si Si O O Si O O Si O Si O O Si Si O O Si O Si Si O Si Si O O O O O O O O O O O Si O O Si Si O O Hf Hf O O O Hf Hf O O O O Hf Hf O Hf O Hf Hf O O O O O O O Hf Hf O O O O O O O O O Hf Hf O O O Hf Hf O O Hf O Hf O O O O Hf O Hf Hf O Hf Hf O O O O O Hf O Hf O O O O B O Ag O Ag Ag Ag O O B Ag O Ag", "tags": "00001100111011010101000000110000100001011011001110101111010001100100101011122122111212212221211121221111211112211212122221222111222112221212122111111111111111", "positions_angstrom": [[2.664, 7.051, 7.707], [5.564, 3.476, 8.178], [6.219, 0.589, 7.208], [2.446, 10.055, 9.118], [4.249, 4.333, 12.028], [6.25, 0.419, 10.698], [6.163, 3.412, 6.678], [1.375, 8.033, 5.674], [7.972, 9.898, 12.529], [6.769, 6.589, 10.263], [9.952, 8.501, 12.039], [8.824, 4.387, 7.496], [5.167, 5.713, 12.103], [8.815, 3.928, 13.579], [7.292, 1.156, 8.32], [0.427, 6.074, 11.939], [5.41, 6.345, 6.184], [4.162, 7.078, 10.072], [6.736, 7.254, 5.875], [0.309, 10.196, 10.41], [0.376, 8.959, 7.926], [8.032, 5.595, 8.176], [9.531, 3.603, 8.736], [0.558, 3.048, 8.758], [3.46, 4.846, 8.757], [6.916, 9.828, 6.474], [2.461, 1.867, 17.0], [8.424, 2.063, 10.491], [0.179, 8.973, 6.327], [4.008, 6.889, 5.49], [3.392, 2.081, 8.778], [5.607, 4.732, 5.861], [1.635, 5.753, 12.943], [7.649, 8.38, 6.666], [3.836, 6.4, 8.634], [9.908, 4.815, 6.355], [5.872, 1.86, 6.211], [9.48, 9.988, 11.441], [5.21, 6.528, 7.783], [1.24, 7.844, 10.134], [9.824, 2.354, 11.275], [7.77, 8.082, 8.276], [5.446, 6.971, 11.089], [9.327, 6.854, 10.054], [9.162, 8.438, 6.028], [3.307, 0.58, 8.156], [7.964, 6.802, 9.221], [9.931, 0.979, 12.212], [9.671, 3.658, 12.219], [0.934, 4.253, 6.25], [2.737, 4.927, 12.134], [4.21, 3.451, 9.042], [7.601, 0.81, 9.861], [5.561, 0.195, 13.139], [1.07, 9.278, 9.356], [6.403, 9.916, 12.0], [0.987, 2.714, 5.628], [4.544, 3.551, 10.636], [1.383, 4.032, 7.779], [1.86, 5.415, 5.617], [4.829, 0.07, 7.904], [0.657, 2.707, 10.355], [8.474, 9.978, 10.117], [2.594, 0.757, 6.701], [7.766, 3.491, 6.696], [4.376, 3.219, 13.197], [0.278, 0.039, 5.821], [2.464, 6.873, 6.087], [5.735, 8.421, 11.796], [0.528, 1.597, 8.01], [-0.002, 7.324, 11.039], [1.073, 1.298, 6.48], [1.439, 9.522, 17.965], [6.99, 7.613, 15.703], [8.666, 5.873, 18.637], [2.04, 9.436, 22.359], [0.569, 9.439, 20.965], [3.433, 4.216, 16.913], [8.54, 9.447, 20.758], [2.042, 2.434, 22.358], [5.879, 7.894, 17.344], [9.535, 11.043, 19.026], [9.248, 9.08, 16.706], [0.894, 0.687, 22.779], [9.795, 4.371, 19.174], [2.041, 5.932, 22.356], [9.957, 4.185, 21.243], [2.012, 6.851, 17.557], [7.294, 5.938, 22.343], [3.339, 7.685, 22.728], [4.704, 7.687, 21.253], [3.352, 2.674, 18.647], [3.338, 0.685, 22.734], [6.897, 1.054, 15.572], [4.949, 6.161, 17.202], [4.398, 9.311, 16.939], [8.54, 2.437, 20.761], [8.532, 5.478, 13.946], [0.572, 5.935, 20.96], [4.702, 0.686, 21.255], [3.282, 5.758, 18.579], [1.094, 4.889, 14.213], [5.266, 2.359, 17.723], [9.542, 6.268, 16.8], [3.286, 9.44, 20.772], [5.451, 3.564, 15.356], [7.324, 7.497, 18.656], [4.719, 4.275, 19.137], [7.52, 4.567, 17.659], [5.816, 9.438, 20.959], [4.705, 4.186, 21.252], [0.478, 7.985, 17.17], [2.1, 4.189, 19.044], [5.818, 2.435, 20.966], [9.858, 3.338, 14.733], [9.959, 7.687, 21.241], [3.252, 9.374, 18.642], [8.591, 7.69, 22.711], [6.148, 0.684, 22.777], [7.293, 9.438, 22.344], [8.544, 5.938, 20.758], [8.766, 6.997, 15.161], [0.894, 4.187, 22.779], [8.589, 0.689, 22.721], [3.29, 2.433, 20.772], [4.324, 1.21, 15.241], [5.474, 11.11, 16.875], [9.91, 7.727, 18.985], [7.296, 2.435, 22.348], [9.956, 0.689, 21.246], [3.338, 4.182, 22.728], [3.342, 2.905, 15.408], [5.969, 2.024, 14.057], [5.818, 5.938, 20.958], [6.149, 4.19, 22.774], [0.896, 7.684, 22.774], [4.332, 7.706, 19.11], [8.589, 4.188, 22.714], [8.502, 9.369, 18.609], [3.29, 5.932, 20.772], [5.664, 4.284, 17.163], [0.572, 2.438, 20.963], [6.15, 7.688, 22.772], [1.598, 2.605, 14.382], [6.738, 9.891, 17.889], [0.678, 3.59, 14.419], [4.103, 0.62, 19.031], [0.572, 1.232, 17.713], [7.519, 3.024, 13.448], [8.45, 9.999, 14.755], [8.522, 2.49, 18.34], [0.76, 0.45, 14.02], [0.25, 7.6, 14.987], [2.144, 7.172, 13.562], [1.425, 8.02, 14.38], [3.727, 9.744, 13.834], [1.874, 9.224, 14.751], [0.534, 4.019, 17.32]]}, "run_times": ["melt and quench of 2 cells with the learned potential PET-MAD, 64 runs (158 atoms): 3,214 to 6,331 s each on 4 vCPUs (AMD EPYC, Intel Xeon).", "r²SCAN relaxation, 126 runs (158 atoms): 135 to 856 s each on 16 vCPUs (AMD EPYC, Intel Xeon).", "HSE06 single point, 4 runs (158 atoms): 378 to 540 s each on 16 vCPUs (AMD EPYC)."]}